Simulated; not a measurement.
{"formula": "C7H9Cl4Hg2NO", "space_group": "P-1", "property": "orbital make-up of the electronic states", "method": {"name": "r²SCAN+rVV10, with Löwdin's projections of the states", "program": "our DFT code", "known_error": "In our tests on 61 crystals, our DFT code and VASP agreed within 0.05 eV on a centre and 1 point on a share nine times in ten, but another choice of orbitals often changes a share by 10 to 60% of itself, and typically moves a centre by 0.1 eV, or by 0.3 for an early metal's d and 0.7 for a metal's p."}, "notes": ["Our DFT code projects the states on free atoms' orbitals, made orthogonal by Löwdin's method, and our own script averages over energy, so counts and shares are approximate.", "A shell's centre is the mean energy of the middle 80% of its filled states, over all its element's atoms, and its marks are the means around their 10% and 90% points. Its count includes its share of the bonds, so a formally empty shell has one too.", "Energies are from the valence-band top, and states are counted down to −12 eV, or −17 for Hg 5d. A shell may have gaps between its marks, so its centre is a mean and needn't be a level. Weight in a distant band can pull a mark far out, and the centre too.", "The shares of the highest filled and the lowest empty state are means over any states that are degenerate with them. Those within 0.3 eV can differ, since a flatter band nearby can outweigh that state.", "These states are calculated without spin–orbit coupling, which would split Hg 5d.", "The remaining notes are on the crystal's structure and ground state.", "The gap in r²SCAN+rVV10 is typically 20 to 30% too narrow, by our tests."], "caution": "Some of these results are doubtful; see the notes after them.", "values": {"filled_shells": {"N 2p": {"electrons_per_atom": 3.6, "centre_eV": -4.81, "lower_mark_eV": -10.0, "upper_mark_eV": -1.4}, "H 1s": {"electrons_per_atom": 0.7, "centre_eV": -5.18, "lower_mark_eV": -9.6, "upper_mark_eV": -2.0}, "Hg 5d": {"electrons_per_atom": 9.9, "centre_eV": -5.18, "lower_mark_eV": -6.0, "upper_mark_eV": -3.4}, "C 2p": {"electrons_per_atom": 2.8, "centre_eV": -4.54, "lower_mark_eV": -9.0, "upper_mark_eV": -1.1}, "O 2p": {"electrons_per_atom": 4.8, "centre_eV": -3.35, "lower_mark_eV": -7.8, "upper_mark_eV": -0.2}, "Cl 3p": {"electrons_per_atom": 5.6, "centre_eV": -1.49, "lower_mark_eV": -4.1, "upper_mark_eV": -0.4}}, "shares_within_0.3_eV_of_the_valence_band_top_percent": {"Cl 3p": 51, "O 2p": 17, "C 2p": 14, "Hg 5d": 9, "N 2p": 3, "H 1s": 3, "the rest": 3}, "shares_within_0.3_eV_of_the_conduction_band_bottom_percent": {"Cl 3p": 29, "C 2p": 3, "H 1s": 3, "Hg 5d": 3, "N 2p": 2, "the rest": 60}, "shares_of_the_highest_filled_state_percent": {"Cl 3p": 55, "C 2p": 21, "Hg 5d": 10, "O 2p": 9, "H 1s": 2, "N 2p": 1, "the rest": 2}, "shares_of_the_lowest_empty_state_percent": {"Cl 3p": 26, "H 1s": 4, "Hg 5d": 3, "C 2p": 3, "N 2p": 2, "the rest": 61}}, "structure": {"cell": {"a": 7.367, "b": 9.484, "c": 9.542, "alpha": 77.06, "beta": 78.83, "gamma": 87.79}, "sites": [["N", "2i", 0.2197, 0.1885, 0.0246], ["H", "2i", 0.0562, -0.0098, 0.3533], ["H", "2i", 0.0622, 0.1815, 0.2965], ["H", "2i", 0.1721, 0.8368, 0.1847], ["H", "2i", 0.2529, 0.8167, 0.9243], ["H", "2i", 0.2873, 0.2806, 0.8039], ["H", "2i", 0.3044, 0.0455, 0.7283], ["H", "2i", 0.279, 0.0979, 0.4628], ["H", "2i", 0.3885, 0.9812, 0.35], ["H", "2i", 0.5165, 0.7516, 0.6744], ["Hg", "2i", 0.2312, 0.5158, 0.5508], ["Hg", "2i", 0.2564, 0.3931, 0.0773], ["C", "2i", 0.1411, 0.0826, 0.2877], ["C", "2i", 0.1855, 0.0679, 0.1322], ["C", "2i", 0.1982, 0.9327, 0.0971], ["C", "2i", 0.2423, 0.9218, 0.9521], ["C", "2i", 0.2617, 0.1793, 0.8836], ["C", "2i", 0.2723, 0.0479, 0.8433], ["C", "2i", 0.3167, 0.0844, 0.3501], ["O", "2i", 0.4331, 0.2001, 0.2617], ["Cl", "2i", 0.0487, 0.307, 0.5583], ["Cl", "2i", 0.1394, 0.5649, 0.8192], ["Cl", "2i", 0.3667, 0.5805, 0.1622], ["Cl", "2i", 0.465, 0.7026, 0.4661]], "relaxed_in": "r²SCAN+rVV10", "starting_structure": "a measured one from the Crystallography Open Database"}, "ground_state": {"method": "r²SCAN+rVV10", "program": "our DFT code", "energy_above_hull_meV_per_atom": 179, "magnetic_order": "none"}, "notes_on_the_results": {"notes": ["What a shell has below the lowest energy that is counted, as in the 2s bands of N, O and F, is left out, so its count can be short. That limit may run through a band here, so the marks and centres of N 2p may depend on it.", "The rest of the states lies in shells that aren't named, such as most elements' outer s, or in no orbital, as between the atoms. At the conduction-band bottom it is so large that the named shells are a poor description. Most metals' empty p shells aren't projected on, so their neighbours' counts and shares take in part of that weight."]}, "run_times": {"this_property": ["Our DFT code, r²SCAN+rVV10 single point with density of states (48 atoms, 36 k-points, 288-point k-mesh for the density of states): 1.7 min on 16 vCPUs (AMD EPYC)."]}}